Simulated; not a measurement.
{"property": "adsorption energy", "adsorbate": "PhSH", "adsorbate_name": "benzenethiol", "adsorbate_formula": "C6H6S", "surface": "TiN(111), with a full layer of O in the places of the next N, and H on one O in three", "series": ["Adsorption of H2S and the thiols, RSH, on TiN(111), with a full layer of O in the places of the next N, and H on one O in three, changing the group R", "Adsorption of substituted benzenes on TiN(111), with a full layer of O in the places of the next N, and H on one O in three, changing the substituent", "Adsorption of PhSH on the metals, nitrides and oxides that meet in selective deposition, changing the surface", "Adsorption of PhSH on TiN(111), changing how the surface is ended"], "definition": "The energy of the slab with one adsorbate, less those of the relaxed clean slab and the free adsorbate, so that a negative one means binding. It has no zero-point, thermal or spin–orbit term.", "method": "Plane-wave PAW DFT, with a dipole correction and Gaussian smearing of 0.2 eV, extrapolated to none. r²SCAN+rVV10 relaxed the slabs at a cutoff of 570 eV with a shifted 2×2 mesh, and their energies are single points with a shifted 3×3 mesh. rev-vdW-DF2 and vdW-DF2 each relaxed the lowest structure and its references again, with no search of its own (so a looser form may be lower in it) and with the slab scaled to its own lattice, at 510 eV (570 for vdW-DF2). The free adsorbate is in a box, at Γ with 0.01 eV of smearing, relaxed from a conformer that the learned potential OrbMol chose. The DFT code's cutoffs are the middle of a smooth edge, and its single points have its search for lower electronic states. The slab's runs have no spin.", "slab": "The slab was cut from the bulk crystal, with 7 atomic layers, of which 4 are Ti. The lowest 3 are held at the bulk's places. A held layer of O covers its back. Its cell has 48 Ti, 36 N, 24 O and 4 H, and one adsorbate on one side, which is 1.08 per nm².", "search": "The learned potential PET-MAD with D3 and another learned potential proposed poses from 240 starts and 52 further moves. DFT took a few steps in 10 trials, and went on to relax 4. The search was for the whole molecule, and didn't look for its reactions, whose products may lie much lower. Starts were put in contact, so a barrier may lie between the gas and a structure here.", "known_errors": "This sort of face wasn't checked against measurements. On others r²SCAN+rVV10 mostly bound small adsorbates too strongly, with mean errors of 23% for atoms, radicals and CO on bare metals, 31% for other molecules there and 41% on bare conducting compounds. Against the RPA on its own structures, on Cu, Ru, Mo and TiN, r²SCAN+rVV10 bound molecules more strongly by 0.42 eV on average (44%, in 38 cases), and atoms and radicals by 0.45 eV (12%, in 17). rev-vdW-DF2 did so by 21% and 13%. In 70 random cases, two searches that were at least as thorough as this one differed by over 0.05 eV in five (by up to 1.2 eV, or about 50%), and in a sixth only one of them found a minimum with the molecule whole. So a lower structure is missed in a few per cent or more. In 25 cases, 1.3 to 2 times the area moved the energy by 0.02 eV on average (1%), and 0.19 at most. On ten metallic faces two more held layers moved CO's and O's energies by 0.06 eV on average (2%), and by 0.13 at most.", "notes": ["The full, ordered layer is an idealised ending."], "adsorption_energy_eV": {"r²SCAN+rVV10": -0.87, "rev-vdW-DF2": -0.8, "vdW-DF2": -0.75}, "agreement": "The 3 functionals agree on the sign. They span 0.12 eV, or 14% of r²SCAN+rVV10's value.", "log10_of_the_desorption_rate_per_s": {"about": "Only an estimate, which takes the binding energy for the barrier. Its prefactor of 1e16 per second is assumed, and could be off by two or three powers of ten. Each 0.1 eV of error in the energy is about another, and r²SCAN+rVV10 mostly binds too strongly, so the true rate is probably higher, and may lie outside the range. A reaction may come first.", "150 °C": {"r²SCAN+rVV10": 6, "range_over_the_functionals": [6, 7]}, "300 °C": {"r²SCAN+rVV10": 8, "range_over_the_functionals": [8, 9]}}, "in_r²SCAN+rVV10": {"geometry": {"about": "A bond here is a distance within 0.4 Å of the sum of two covalent radii, or 0.3 Å with H.", "binding": "No atom of it is within bonding distance of the surface. It accepts 1 hydrogen bond.", "hydrogen_bonds_ang": [{"surface O–H···S": 2.3}], "height_of_its_lowest_S_over_the_outermost_O_ang": 2.91, "its_most_changed_bonds_free_and_adsorbed_ang": {"S–C": [[1.762, 1.775]]}, "largest_move_in_the_slab_but_for_H_ang": {"O": 0.03}, "shortest_distance_to_its_periodic_images_ang": 5.13}, "parts_of_the_energy_eV": {"straining_the_slab": 0.03, "straining_the_adsorbate": 0.04, "between_its_periodic_images_without_the_slab": -0.01, "joining_the_two_in_those_shapes": -0.93}, "rVV10's_term_within_the_whole_eV": -0.46, "bader_charges_e": {"net_on_the_adsorbate's_atoms": 0.07, "at_its_closest_bonds_before_and_after": {"surface H (which had bonds to 1 O)": [0.61, 0.61], "adsorbate S (which had bonds to 1 C and 1 H)": [0.1, 0.03]}}, "dipole_of_the_free_adsorbate_debye": 1.03, "work_function_clean_and_covered_eV": [3.53, 3.59], "other_relaxed_structures": [{"binding": "No atom of it is within bonding distance of the surface. It donates 1 hydrogen bond and accepts 1 hydrogen bond.", "energy_from_the_same_zero_eV": -0.86}], "structure": {"about": "In Å, from the slab's nearest atom, with z along the outward normal.", "cell_ang": [[10.347, 0.0, 0.0], [-5.174, 8.961, 0.0], [0.0, 0.0, 31.0]], "adsorbate": ["S -1.18 4.12 1.89", "C -0.78 2.39 1.94", "C -1.81 1.46 2.06", "C -1.52 0.11 2.16", "C -0.20 -0.33 2.13", "C 0.83 0.60 1.99", "C 0.55 1.95 1.90", "H -0.27 4.48 0.97", "H -2.84 1.80 2.05", "H -2.33 -0.61 2.24", "H 0.03 -1.39 2.18", "H 1.86 0.26 1.93", "H 1.35 2.67 1.79"], "nearest_atoms_of_the_slab": ["H 0.00 0.00 0.00", "H -2.47 4.39 0.01", "O 0.01 5.97 -1.04", "O 0.01 3.00 -1.06", "H 2.64 4.50 0.02", "O -2.58 4.48 -0.96", "O 0.00 0.00 -0.97", "O -2.58 1.50 -1.06", "Ti 0.80 4.49 -2.09", "O 2.60 1.50 -1.05", "O -2.58 -1.49 -1.05", "O 2.60 4.48 -0.95", "O 2.60 -1.49 -1.05", "H -5.17 0.00 0.02", "O 0.01 -2.98 -1.05", "Ti -1.68 6.05 -2.07", "Ti -1.68 2.93 -2.09"]}}, "as_the_other_functionals_relaxed_it": {"rev-vdW-DF2": {"lattice_longer_by_percent": 0.1, "binding": "No atom of it is within bonding distance of the surface. It donates 1 hydrogen bond and accepts 1 hydrogen bond.", "distance_from_its_C_to_H_ang": 2.15}, "vdW-DF2": {"lattice_longer_by_percent": 2.5, "distance_from_its_C_to_H_ang": 2.36}}, "orbital_levels_from_the_vacuum_eV": {"about": "An empty level within 1.2 eV of the vacuum is left out.", "r²SCAN+rVV10": {"free_adsorbate": {"highest_filled": -5.56}}}, "runs_below": "They are those on the slab with its adsorbate, and any that ran out of memory. The references' had like inputs, and are left out with their warnings. The first steps were stopped after six on purpose, which the DFT code can call a failure.", "run_times": ["relaxations with a learned potential, and not DFT (125 atoms): 47 s on one shared H100.", "search for poses with the learned potential PET-MAD-S 1.6.0 and D3 (125 atoms): 1,725 s on 16 vCPUs (AMD EPYC).", "r²SCAN+rVV10 first steps from several poses in the DFT code, 3 runs (125 atoms): 531 to 1,139 s each on 8 vCPUs (AMD EPYC).", "r²SCAN+rVV10 relaxation, 4 runs (125 atoms): 110 to 868 s each on 8 vCPUs (AMD EPYC).", "run in the DFT code that needed more memory, 2 runs: 444 to 857 s each on 8 vCPUs (AMD EPYC).", "r²SCAN+rVV10 single point (125 atoms): 377 s on 16 vCPUs (AMD EPYC).", "r²SCAN+rVV10 single point, 3 runs (125 atoms): 686 to 763 s each on 8 vCPUs (AMD EPYC).", "rev-vdW-DF2 relaxation (125 atoms): 1,041 s on 8 vCPUs (Intel Xeon).", "rev-vdW-DF2 single point (125 atoms): 158 s on 8 vCPUs (AMD EPYC).", "vdW-DF2 relaxation (125 atoms): 851 s on 8 vCPUs (AMD EPYC).", "vdW-DF2 single point (125 atoms): 91 s on 16 vCPUs (AMD EPYC)."]}